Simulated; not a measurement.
{"series": "Capture at the levels of As_Si–v_Si in 4H-SiC", "what_changes": "the charge", "about": "These values are gathered from the members' own records, and the series may have further members that aren't given here. A pair of members is compared in the methods that have both. The methods disagree on it if two put it in opposite orders, each by more than any stated margin, and it's otherwise too close to tell if one is within that margin. Signs are counted likewise. A percentage is null where the mean size is within the margin. Agreement between methods doesn't show that they're right.", "quantities": [{"quantity": "the level above the valence band, in eV", "methods_and_checks": ["DFT, in supercells of 120 to 224 sites, with the screened hybrid HSE06, r²SCAN with 1/ε∞ of exact exchange (DD-r²SCAN), the middle-range hybrid HISS and plain r²SCAN. Each has its own band edges and its own curves, along the line between the two charges' minima. A small v is a vacancy. HSE06's levels passed their lab check, missing 55 measured ones, mostly in Si, Ge and GaN, by 0.13 eV on average (10% of the gap), while HISS's and r²SCAN's failed it. HSE06's differences within a host missed by 0.14 eV, nearly their own mean size, its only three in oxides were about 0.4 eV too shallow, and no gate oxide or silicon nitride was checked."], "members": [{"member": "(+1/0)", "note": "It lies on the hexagonal site of Si and the quasi-cubic site of Si. Its own record has further notes. The search for starts, in HSE06 or r²SCAN, met a state well under its own lowest As_Si–v_Si(+1), at this charge or another, in which the host had rearranged further or another defect had formed. That state wasn't taken as a start. The search for starts, in HSE06 or r²SCAN, met a state well under its own lowest As_Si–v_Si(0), at this charge or another, in which the host had rearranged further or another defect had formed. That state wasn't taken as a start.", "HSE06": 0.75, "DD-r²SCAN": 0.94, "HISS": 1.18, "r²SCAN": 0.38}, {"member": "(0/-1)", "note": "It lies on the hexagonal site of Si and the quasi-cubic site of Si. Its own record has further notes. The search for starts, in HSE06 or r²SCAN, met a state well under its own lowest As_Si–v_Si(0), at this charge or another, in which the host had rearranged further or another defect had formed. That state wasn't taken as a start.", "HSE06": 1.9, "DD-r²SCAN": 2.08, "HISS": 2.28, "r²SCAN": 1.52}, {"member": "(-1/-2)", "note": "It lies on the quasi-cubic site of Si and the quasi-cubic site of Si. Its own record has further notes.", "HSE06": 2.3, "DD-r²SCAN": 2.49, "HISS": 2.68, "r²SCAN": 1.95}, {"member": "(-2/-3)", "note": "It lies on the hexagonal site of Si and the quasi-cubic site of Si. Its own record has further notes.", "HSE06": 2.71, "DD-r²SCAN": 2.9, "HISS": 3.1, "r²SCAN": 2.37}], "agreement": {"margin": 0.03, "all methods": {"on_each_member's_sign": {"agree": 4, "disagree": 0}, "on_each_pair's_order": {"agree": 6, "disagree": 0}}, "DD-r²SCAN against HSE06": {"on_each_member's_sign": {"agree": 4, "disagree": 0}, "on_each_pair's_order": {"agree": 6, "disagree": 0}, "mean_difference": 0.188, "mean_absolute_difference_as_percent_of_the_mean_size": 9.8, "mean_absolute_difference_in_changes_between_members_as_percent_of_their_mean_size": 0.5}, "HISS against HSE06": {"on_each_member's_sign": {"agree": 4, "disagree": 0}, "on_each_pair's_order": {"agree": 6, "disagree": 0}, "mean_difference": 0.395, "mean_absolute_difference_as_percent_of_the_mean_size": 20.6, "mean_absolute_difference_in_changes_between_members_as_percent_of_their_mean_size": 2.5}, "r²SCAN against HSE06": {"on_each_member's_sign": {"agree": 4, "disagree": 0}, "on_each_pair's_order": {"agree": 6, "disagree": 0}, "mean_difference": -0.36, "mean_absolute_difference_as_percent_of_the_mean_size": 18.8, "mean_absolute_difference_in_changes_between_members_as_percent_of_their_mean_size": 2.2}}}, {"quantity": "the mean of the two charges' relaxation energies, in eV", "methods_and_checks": ["DFT, in supercells of 120 to 224 sites, with the screened hybrid HSE06, r²SCAN with 1/ε∞ of exact exchange (DD-r²SCAN), the middle-range hybrid HISS and plain r²SCAN. Each has its own band edges and its own curves, along the line between the two charges' minima. A small v is a vacancy. These missed their lab check: 20 in HSE06, mostly in GaN, were too large by 0.17 eV on average (53% of their mean), as an offset and not a factor, though changes within a host were good to 28%."], "members": [{"member": "(+1/0)", "note": "It lies on the hexagonal site of Si and the quasi-cubic site of Si. Its own record has further notes.", "HSE06": 0.26, "r²SCAN": 0.23}, {"member": "(0/-1)", "note": "It lies on the hexagonal site of Si and the quasi-cubic site of Si. Its own record has further notes.", "DD-r²SCAN": 0.32, "HISS": 0.39, "r²SCAN": 0.26}, {"member": "(-1/-2)", "note": "It lies on the quasi-cubic site of Si and the quasi-cubic site of Si. Its own record has further notes.", "DD-r²SCAN": 0.37, "r²SCAN": 0.28}, {"member": "(-2/-3)", "note": "It lies on the hexagonal site of Si and the quasi-cubic site of Si. Its own record has further notes.", "HSE06": 0.39, "DD-r²SCAN": 0.42, "HISS": 0.47, "r²SCAN": 0.31}]}, {"quantity": "the classical barrier to capturing an electron, in eV, where the level is in the gap and the curves give one under 2.5", "methods_and_checks": ["DFT, in supercells of 120 to 224 sites, with the screened hybrid HSE06, r²SCAN with 1/ε∞ of exact exchange (DD-r²SCAN), the middle-range hybrid HISS and plain r²SCAN. Each has its own band edges and its own curves, along the line between the two charges' minima. A small v is a vacancy. These missed their lab check: half of 16 in HSE06 were 0.12 to 2.3 eV where the measured activation energy is under 0.09, so a high one doesn't show that the real capture is slow."], "members": [{"member": "(+1/0)", "note": "It lies on the hexagonal site of Si and the quasi-cubic site of Si. Its own record has further notes. HSE06's is over 2.5."}, {"member": "(0/-1)", "note": "It lies on the hexagonal site of Si and the quasi-cubic site of Si. Its own record has further notes. DD-r²SCAN's and r²SCAN's rest on an extended curve."}, {"member": "(-1/-2)", "note": "It lies on the quasi-cubic site of Si and the quasi-cubic site of Si. Its own record has further notes. HSE06's, DD-r²SCAN's, HISS's and r²SCAN's rest on an extended curve."}, {"member": "(-2/-3)", "note": "It lies on the hexagonal site of Si and the quasi-cubic site of Si. Its own record has further notes.", "HSE06": 0.0, "DD-r²SCAN": 0.02, "HISS": 0.01, "r²SCAN": 0.01}]}, {"quantity": "the classical barrier to capturing a hole, in eV, where the level is in the gap and the curves give one under 2.5", "methods_and_checks": ["DFT, in supercells of 120 to 224 sites, with the screened hybrid HSE06, r²SCAN with 1/ε∞ of exact exchange (DD-r²SCAN), the middle-range hybrid HISS and plain r²SCAN. Each has its own band edges and its own curves, along the line between the two charges' minima. A small v is a vacancy. These missed their lab check: half of 16 in HSE06 were 0.12 to 2.3 eV where the measured activation energy is under 0.09, so a high one doesn't show that the real capture is slow."], "members": [{"member": "(+1/0)", "note": "It lies on the hexagonal site of Si and the quasi-cubic site of Si. Its own record has further notes.", "r²SCAN": 0.02}, {"member": "(0/-1)", "note": "It lies on the hexagonal site of Si and the quasi-cubic site of Si. Its own record has further notes."}, {"member": "(-1/-2)", "note": "It lies on the quasi-cubic site of Si and the quasi-cubic site of Si. Its own record has further notes. HSE06's is over 2.5."}, {"member": "(-2/-3)", "note": "It lies on the hexagonal site of Si and the quasi-cubic site of Si. Its own record has further notes. HSE06's is over 2.5."}]}]}